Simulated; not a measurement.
{"formula": "SnNbO4", "space_group": "Cm", "property": "band gap", "method": {"name": "HSE06, without phonons or spin–orbit coupling, but for the values that name the coupling", "program": "dft", "known_error": "In our tests on 31 oxides and halides of Zn, Cd, Ga, In, Ge, Sn or Sb, HSE06's gap was nearly always narrower than the measured one, by 0.55 eV on average."}, "notes": ["HSE06's band edges were sought on its k-mesh, at points where the ground state's bands lie at or near their edges, and where its own levels pointed to a narrower gap. So a place that symmetry doesn't fix is usually taken from those bands, and is only rough.", "The change that spin–orbit coupling makes to the gap is from HSE06 made self-consistent with it.", "Coordinates of k are in the reciprocal axes of the conventional cell."], "structure": {"cell": {"a": 13.219, "b": 3.832, "c": 6.277, "beta": 92.77}, "sites": [["Sn", "2a", 0, 0, 0], ["Sn", "2a", 0.4258, 0, 0.5137], ["Nb", "2a", 0.1408, 0, 0.5001], ["Nb", "2a", 0.2807, 0, 0.9718], ["O", "2a", 0.1363, 0, 0.8231], ["O", "2a", 0.1887, 0, 0.2219], ["O", "2a", 0.2797, 0, 0.6095], ["O", "2a", 0.3797, 0, 0.2095], ["O", "2a", 0.4414, 0, 0.8373], ["O", "2a", 0.5977, 0, 0.4812], ["O", "2a", 0.7957, 0, 0.9326], ["O", "2a", 0.9764, 0, 0.5171]], "relaxed_in": "r²SCAN", "starting_structure": "a calculated one from the Alexandria database"}, "values": {"band_gap_eV": 1.9, "gap_type": "indirect", "valence_top_at": "near k = (1, 0.45, −0.01)", "conduction_bottom_at": "zone-boundary point k = (0, 0, 0.5)", "least_direct_gap_eV": 2.32, "least_direct_gap_at": "zone-boundary point k = (1, 0, −0.5)", "band_gap_with_spin_orbit_eV": 1.89, "least_direct_gap_with_spin_orbit_eV": 2.32}, "ground_state": {"method": "r²SCAN", "program": "dft", "energy_above_hull_meV_per_atom": 103, "band_gap_eV": 1.27, "band_gap_with_spin_orbit_eV": 1.27, "magnetic_order": "none"}, "run_times": {"this_property": ["HSE06 single point with band energies, 2 runs (12 atoms): 11 s (30 k-points, bands at 2 k-points) and 35 s (135 k-points, bands at 7 k-points) on 16 vCPUs (AMD EPYC).", "HSE06+SOC single point with band energies (12 atoms, 30 k-points, bands at 2 k-points): 82 s on 16 vCPUs (AMD EPYC).", "Together these used 34 vCPU-minutes."]}}